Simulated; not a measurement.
{"series": "Capture at the levels of N_O–Na_Zn in wurtzite ZnO", "what_changes": "the charge", "about": "These values are gathered from the members' own records, and the series may have further members that aren't given here. A pair of members is compared in the methods that have both. The methods disagree on it if two put it in opposite orders, each by more than any stated margin, and it's otherwise too close to tell if one is within that margin. Signs are counted likewise. A percentage is null where the mean size is within the margin. Agreement between methods doesn't show that they're right.", "quantities": [{"quantity": "the level above the valence band, in eV", "methods_and_checks": ["DFT, in supercells of 120 to 224 sites, with the screened hybrid HSE06, r²SCAN with 1/ε∞ of exact exchange (DD-r²SCAN), the middle-range hybrid HISS and plain r²SCAN. Each has its own band edges and its own curves, along the line between the two charges' minima. A small v is a vacancy. HSE06's levels passed their lab check, missing 55 measured ones, mostly in Si, Ge and GaN, by 0.13 eV on average (10% of the gap), while HISS's and r²SCAN's failed it. HSE06's differences within a host missed by 0.14 eV, nearly their own mean size, its only three in oxides were about 0.4 eV too shallow, and no gate oxide or silicon nitride was checked."], "members": [{"member": "(+2/+1)", "note": "+1 is never the stable charge. Its own record has further notes. In N_O–Na_Zn(+2), Na has left its site. In N_O–Na_Zn(+1), N has left its site.", "HSE06": 1.23, "DD-r²SCAN": 1.71, "HISS": 1.72, "r²SCAN": 0.32}, {"member": "(0/-1)", "note": "0 is never the stable charge.", "HSE06": 0.84, "DD-r²SCAN": 1.29, "HISS": 1.32, "r²SCAN": 0.25}], "agreement": {"margin": 0.03, "all methods": {"on_each_member's_sign": {"disagree": 0}, "on_each_pair's_order": {"disagree": 0}}, "DD-r²SCAN against HSE06": {"on_each_member's_sign": {"disagree": 0}, "on_each_pair's_order": {"disagree": 0}, "mean_difference": 0.465, "mean_absolute_difference_as_percent_of_the_mean_size": 44.9, "mean_absolute_difference_in_changes_between_members_as_percent_of_their_mean_size": 7.7}, "HISS against HSE06": {"on_each_member's_sign": {"disagree": 0}, "on_each_pair's_order": {"disagree": 0}, "mean_difference": 0.485, "mean_absolute_difference_as_percent_of_the_mean_size": 46.9, "mean_absolute_difference_in_changes_between_members_as_percent_of_their_mean_size": 2.6}, "r²SCAN against HSE06": {"on_each_member's_sign": {"disagree": 0}, "on_each_pair's_order": {"disagree": 0}, "mean_difference": -0.75, "mean_absolute_difference_as_percent_of_the_mean_size": 72.5, "mean_absolute_difference_in_changes_between_members_as_percent_of_their_mean_size": 82.1}}}, {"quantity": "the mean of the two charges' relaxation energies, in eV", "methods_and_checks": ["DFT, in supercells of 120 to 224 sites, with the screened hybrid HSE06, r²SCAN with 1/ε∞ of exact exchange (DD-r²SCAN), the middle-range hybrid HISS and plain r²SCAN. Each has its own band edges and its own curves, along the line between the two charges' minima. A small v is a vacancy. These missed their lab check: 20 in HSE06, mostly in GaN, were too large by 0.17 eV on average (53% of their mean), as an offset and not a factor, though changes within a host were good to 28%."], "members": [{"member": "(+2/+1)", "note": "+1 is never the stable charge. Its own record has further notes. In N_O–Na_Zn(+2), Na has left its site. In N_O–Na_Zn(+1), N has left its site. HSE06's and r²SCAN's rest on an extended curve.", "HSE06": 1.44, "DD-r²SCAN": 1.52, "HISS": 1.62, "r²SCAN": 1.15}, {"member": "(0/-1)", "note": "0 is never the stable charge. r²SCAN's rests on an extended curve.", "HSE06": 0.72, "DD-r²SCAN": 0.85, "HISS": 1.03, "r²SCAN": 0.28}], "agreement": {"margin": 0.03, "all methods": {"on_each_member's_sign": {"disagree": 0}, "on_each_pair's_order": {"disagree": 0}}, "DD-r²SCAN against HSE06": {"on_each_member's_sign": {"disagree": 0}, "on_each_pair's_order": {"disagree": 0}, "mean_difference": 0.105, "mean_absolute_difference_as_percent_of_the_mean_size": 9.7, "mean_absolute_difference_in_changes_between_members_as_percent_of_their_mean_size": 6.9}, "HISS against HSE06": {"on_each_member's_sign": {"disagree": 0}, "on_each_pair's_order": {"disagree": 0}, "mean_difference": 0.245, "mean_absolute_difference_as_percent_of_the_mean_size": 22.7, "mean_absolute_difference_in_changes_between_members_as_percent_of_their_mean_size": 18.1}, "r²SCAN against HSE06": {"on_each_member's_sign": {"disagree": 0}, "on_each_pair's_order": {"disagree": 0}, "mean_difference": -0.365, "mean_absolute_difference_as_percent_of_the_mean_size": 33.8, "mean_absolute_difference_in_changes_between_members_as_percent_of_their_mean_size": 20.8}}}, {"quantity": "the classical barrier to capturing an electron, in eV, where the level is in the gap and the curves give one under 2.5", "methods_and_checks": ["DFT, in supercells of 120 to 224 sites, with the screened hybrid HSE06, r²SCAN with 1/ε∞ of exact exchange (DD-r²SCAN), the middle-range hybrid HISS and plain r²SCAN. Each has its own band edges and its own curves, along the line between the two charges' minima. A small v is a vacancy. These missed their lab check: half of 16 in HSE06 were 0.12 to 2.3 eV where the measured activation energy is under 0.09, so a high one doesn't show that the real capture is slow."], "members": [{"member": "(+2/+1)", "note": "+1 is never the stable charge. Its own record has further notes. In N_O–Na_Zn(+2), Na has left its site. In N_O–Na_Zn(+1), N has left its site. HSE06's and r²SCAN's rest on an extended curve.", "HSE06": 0.01, "DD-r²SCAN": 0.0, "HISS": 0.0, "r²SCAN": 0.03}, {"member": "(0/-1)", "note": "0 is never the stable charge. r²SCAN's rests on an extended curve."}]}, {"quantity": "the classical barrier to capturing a hole, in eV, where the level is in the gap and the curves give one under 2.5", "methods_and_checks": ["DFT, in supercells of 120 to 224 sites, with the screened hybrid HSE06, r²SCAN with 1/ε∞ of exact exchange (DD-r²SCAN), the middle-range hybrid HISS and plain r²SCAN. Each has its own band edges and its own curves, along the line between the two charges' minima. A small v is a vacancy. These missed their lab check: half of 16 in HSE06 were 0.12 to 2.3 eV where the measured activation energy is under 0.09, so a high one doesn't show that the real capture is slow."], "members": [{"member": "(+2/+1)", "note": "+1 is never the stable charge. Its own record has further notes. In N_O–Na_Zn(+2), Na has left its site. In N_O–Na_Zn(+1), N has left its site. r²SCAN's rests on an extended curve.", "HSE06": 0.0, "DD-r²SCAN": 0.03, "HISS": 0.01}, {"member": "(0/-1)", "note": "0 is never the stable charge. HSE06's, DD-r²SCAN's, HISS's and r²SCAN's rest on an extended curve.", "HSE06": 0.04, "HISS": 0.09, "r²SCAN": 0.0}]}]}